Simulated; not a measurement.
{"material": "W in Ag", "family": "solutes and stacking faults in silver and gold", "design": {"metal": "Ag", "solute": "W"}, "subject": "A solute's effect on the intrinsic stacking fault of an fcc metal", "method": "The DFT code: r²SCAN with PAW at 420 eV and Gaussian smearing of 0.2 eV, extrapolated to none. Periodic stacks of six close-packed layers of four atoms, with and without an intrinsic fault, have their atoms relaxed in a fixed cell, on a mesh of 15×15×5 k-points, or 17×17×6 in Cu. A solute's volume comes from the stress in a cube of 108 atoms, which the learned potential PET-OMat relaxes first. It has 6×6×6 k-points, or 3×3×3 where a solute off centre leaves too little symmetry, which moved three solutes' volumes by 0.3 to 0.8 Å³. Solutes from Ti to Co, Nb to Ru and Ta to Os are given a starting spin. If PET-OMat finds that a rattle lowers any stack with the solute, all four start from its rattled minima. Those stacks, and the ones with spin in Ag or Au, have 11×11×4 k-points, or 13×13×5 in Cu.", "check_against_measurements": {"summary": "Six pure metals' faults were compared with the medians of electron microscopy's values (among them Cockayne 1971, Stobbs 1971, Jenkins 1972, Carter 1977, Mills 1989 and Balk 2001), and the ratio between two of them was about 30% off. Five solutes' slopes were 1.6 mJ/m² off for each at.%, against 2.7 for predicting no change: Sn in Ag (Ruff 1967), and in Cu, where ours were all steeper, Al (Carter 1977 and others), Mn (Phil. Mag. A 56, 161, 1987), Zn (Howie 1961) and Ge (J. Phys. Soc. Japan 18 Suppl. II, 118, 1963), the last two being single alloys of 8 to 10 at.% that we set against other studies' pure Cu. A sixth, Mg in Al (Kritzinger 1967), whose measured change is within its own error, was missed by 36. Those slopes took the pure metal as the zero. After tests in thicker stacks the third layer replaced it, and the same five are then 0.95 mJ/m² off, which is no fresh test. Differences between solutes were tested only within Cu, while nothing checks a solute in Au or the added volume.", "properties": {"slope of the stacking-fault energy": {"bar": "missed, with an error of 1.6 mJ/m² on five solutes in Cu and Ag, which is just at the bar and beats the 2.7 of predicting no change, though counting an imprecise measurement in Al would make both about 15, and the slope's zero has since been changed", "least_change_taken_as_resolved": "2.4 mJ/m² per at.%"}}}, "limits": "All is at 0 K. The solute takes the place of a metal atom and lies at random, so it doesn't gather at the fault, and whether it would dissolve or precipitate isn't tested. Each solute has six images of itself two bond lengths away in its layer, with their spins parallel. The third layer is the slope's zero, which leaves out whatever the solute does from afar, as by swelling the lattice. For six solutes in Cu, five of them picked since their third layer lay far from the pure metal's value, stacks of twelve layers gave slopes within 1.0 mJ/m² of these with their own farthest layer as the zero, and within 2.6 with the pure metal as the zero. All four slopes that were checked in Cu were 0.4 to 1.2 mJ/m² too negative, so the sign of a slope smaller than that is unsure. A solute with spin starts from one state in each cell, and no lower one is sought. In the DFT code, another start lowered the unrelaxed stack with the solute beside the fault by 0.04 to 0.06 eV for Ti in Ag, by 0.02 for V in Au, and by under 0.01 for six other pairs. There 0.01 eV is 0.4 mJ/m² in the slope, so the sign of Ti's in Ag is unsure.", "values": [{"property": "volume that one dissolved atom adds", "value": -0.34, "unit": "Å³"}, {"property": "stacking-fault energy of the pure metal", "value": 18.212, "unit": "mJ/m²"}, {"property": "slope of the stacking-fault energy", "value": 1.643, "unit": "mJ/m² per at.%"}], "report": "Ag is fcc here, with a = 4.105 Å and a bulk modulus of 102 GPa.\nIn the grain, W (in place of one Ag, 12 neighbours at 2.89 Å and the next at 4.11, +2.0 µB) changes the volume by -0.34 Å³, or -2% of one Ag atom's. The learned potential PET-OMat relaxed that cell, and r²SCAN relaxed it further.\nAt 0 K, the intrinsic stacking fault of pure Ag costs 18.2 mJ/m². With W as a quarter of the first, second or third layer from the fault, it costs 39.1, 29.1 or 23.8. In so thin a stack the solute's images can shift all three alike, so the third is taken as the zero. A random solution has the first two's differences from it on both sides of the fault, so each at.% changes the fault's energy by +1.64 mJ/m².\nW started with a spin, and keeps 2.3 µB with no fault, and 2.3, 2.3 and 2.3 µB with one.", "cells": [{"cell": "clean grain", "dft_version": "0.2.0", "k_mesh": [6, 6, 6], "energy_eV": -821225.5032094361, "stress_GPa": [[0.0319, -0.0, 0.0], [-0.0, 0.0319, -0.0], [0.0, -0.0, 0.0319]], "total_site_moment_bohr_magnetons": 0.0, "start_made_by": "the ideal lattice", "start_angstrom": {"symbols": ["Ag", "Ag", "Ag", "Ag", "Ag", "Ag", "Ag", "Ag", "Ag", "Ag", "Ag", "Ag", "Ag", "Ag", "Ag", "Ag", "Ag", "Ag", "Ag", "Ag", "Ag", "Ag", "Ag", "Ag", "Ag", "Ag", "Ag", "Ag", "Ag", "Ag", "Ag", "Ag", "Ag", "Ag", "Ag", "Ag", "Ag", "Ag", "Ag", "Ag", "Ag", "Ag", "Ag", "Ag", "Ag", "Ag", "Ag", "Ag", "Ag", "Ag", "Ag", "Ag", "Ag", "Ag", "Ag", "Ag", "Ag", "Ag", "Ag", "Ag", "Ag", "Ag", "Ag", "Ag", "Ag", "Ag", "Ag", "Ag", "Ag", "Ag", "Ag", "Ag", "Ag", "Ag", "Ag", "Ag", "Ag", "Ag", "Ag", "Ag", "Ag", "Ag", "Ag", "Ag", "Ag", "Ag", "Ag", "Ag", "Ag", "Ag", "Ag", "Ag", "Ag", "Ag", "Ag", "Ag", "Ag", "Ag", "Ag", "Ag", "Ag", "Ag", "Ag", "Ag", "Ag", "Ag", "Ag", "Ag"], "cell": [[12.3144, 0.0, 0.0], [0.0, 12.3144, 0.0], [0.0, 0.0, 12.3144]], "positions": [[0.0, 0.0, 0.0], [0.0, 2.0524, 2.0524], [2.0524, 0.0, 2.0524], [2.0524, 2.0524, 0.0], [0.0, 0.0, 4.1048], [0.0, 2.0524, 6.1572], [2.0524, 0.0, 6.1572], [2.0524, 2.0524, 4.1048], [0.0, 0.0, 8.2096], [0.0, 2.0524, 10.262], [2.0524, 0.0, 10.262], [2.0524, 2.0524, 8.2096], [0.0, 4.1048, 0.0], [0.0, 6.1572, 2.0524], [2.0524, 4.1048, 2.0524], [2.0524, 6.1572, 0.0], [0.0, 4.1048, 4.1048], [0.0, 6.1572, 6.1572], [2.0524, 4.1048, 6.1572], [2.0524, 6.1572, 4.1048], [0.0, 4.1048, 8.2096], [0.0, 6.1572, 10.262], [2.0524, 4.1048, 10.262], [2.0524, 6.1572, 8.2096], [0.0, 8.2096, 0.0], [0.0, 10.262, 2.0524], [2.0524, 8.2096, 2.0524], [2.0524, 10.262, 0.0], [0.0, 8.2096, 4.1048], [0.0, 10.262, 6.1572], [2.0524, 8.2096, 6.1572], [2.0524, 10.262, 4.1048], [0.0, 8.2096, 8.2096], [0.0, 10.262, 10.262], [2.0524, 8.2096, 10.262], [2.0524, 10.262, 8.2096], [4.1048, 0.0, 0.0], [4.1048, 2.0524, 2.0524], [6.1572, 0.0, 2.0524], [6.1572, 2.0524, 0.0], [4.1048, 0.0, 4.1048], [4.1048, 2.0524, 6.1572], [6.1572, 0.0, 6.1572], [6.1572, 2.0524, 4.1048], [4.1048, 0.0, 8.2096], [4.1048, 2.0524, 10.262], [6.1572, 0.0, 10.262], [6.1572, 2.0524, 8.2096], [4.1048, 4.1048, 0.0], [4.1048, 6.1572, 2.0524], [6.1572, 4.1048, 2.0524], [6.1572, 6.1572, 0.0], [4.1048, 4.1048, 4.1048], [4.1048, 6.1572, 6.1572], [6.1572, 4.1048, 6.1572], [6.1572, 6.1572, 4.1048], [4.1048, 4.1048, 8.2096], [4.1048, 6.1572, 10.262], [6.1572, 4.1048, 10.262], [6.1572, 6.1572, 8.2096], [4.1048, 8.2096, 0.0], [4.1048, 10.262, 2.0524], [6.1572, 8.2096, 2.0524], [6.1572, 10.262, 0.0], [4.1048, 8.2096, 4.1048], [4.1048, 10.262, 6.1572], [6.1572, 8.2096, 6.1572], [6.1572, 10.262, 4.1048], [4.1048, 8.2096, 8.2096], [4.1048, 10.262, 10.262], [6.1572, 8.2096, 10.262], [6.1572, 10.262, 8.2096], [8.2096, 0.0, 0.0], [8.2096, 2.0524, 2.0524], [10.262, 0.0, 2.0524], [10.262, 2.0524, 0.0], [8.2096, 0.0, 4.1048], [8.2096, 2.0524, 6.1572], [10.262, 0.0, 6.1572], [10.262, 2.0524, 4.1048], [8.2096, 0.0, 8.2096], [8.2096, 2.0524, 10.262], [10.262, 0.0, 10.262], [10.262, 2.0524, 8.2096], [8.2096, 4.1048, 0.0], [8.2096, 6.1572, 2.0524], [10.262, 4.1048, 2.0524], [10.262, 6.1572, 0.0], [8.2096, 4.1048, 4.1048], [8.2096, 6.1572, 6.1572], [10.262, 4.1048, 6.1572], [10.262, 6.1572, 4.1048], [8.2096, 4.1048, 8.2096], [8.2096, 6.1572, 10.262], [10.262, 4.1048, 10.262], [10.262, 6.1572, 8.2096], [8.2096, 8.2096, 0.0], [8.2096, 10.262, 2.0524], [10.262, 8.2096, 2.0524], [10.262, 10.262, 0.0], [8.2096, 8.2096, 4.1048], [8.2096, 10.262, 6.1572], [10.262, 8.2096, 6.1572], [10.262, 10.262, 4.1048], [8.2096, 8.2096, 8.2096], [8.2096, 10.262, 10.262], [10.262, 8.2096, 10.262], [10.262, 10.262, 8.2096]]}, "relaxed_by_dft_angstrom": {"symbols": ["Ag", "Ag", "Ag", "Ag", "Ag", "Ag", "Ag", "Ag", "Ag", "Ag", "Ag", "Ag", "Ag", "Ag", "Ag", "Ag", "Ag", "Ag", "Ag", "Ag", "Ag", "Ag", "Ag", "Ag", "Ag", "Ag", "Ag", "Ag", "Ag", "Ag", "Ag", "Ag", "Ag", "Ag", "Ag", "Ag", "Ag", "Ag", "Ag", "Ag", "Ag", "Ag", "Ag", "Ag", "Ag", "Ag", "Ag", "Ag", "Ag", "Ag", "Ag", "Ag", "Ag", "Ag", "Ag", "Ag", "Ag", "Ag", "Ag", "Ag", "Ag", "Ag", "Ag", "Ag", "Ag", "Ag", "Ag", "Ag", "Ag", "Ag", "Ag", "Ag", "Ag", "Ag", "Ag", "Ag", "Ag", "Ag", "Ag", "Ag", "Ag", "Ag", "Ag", "Ag", "Ag", "Ag", "Ag", "Ag", "Ag", "Ag", "Ag", "Ag", "Ag", "Ag", "Ag", "Ag", "Ag", "Ag", "Ag", "Ag", "Ag", "Ag", "Ag", "Ag", "Ag", "Ag", "Ag", "Ag"], "cell": [[12.3144, 0.0, 0.0], [0.0, 12.3144, 0.0], [0.0, 0.0, 12.3144]], "positions": [[0.0, 0.0, 0.0], [0.0, 2.0524, 2.0524], [2.0524, 0.0, 2.0524], [2.0524, 2.0524, 0.0], [0.0, 0.0, 4.1048], [0.0, 2.0524, 6.1572], [2.0524, 0.0, 6.1572], [2.0524, 2.0524, 4.1048], [0.0, 0.0, 8.2096], [0.0, 2.0524, 10.262], [2.0524, 0.0, 10.262], [2.0524, 2.0524, 8.2096], [0.0, 4.1048, 0.0], [0.0, 6.1572, 2.0524], [2.0524, 4.1048, 2.0524], [2.0524, 6.1572, 0.0], [0.0, 4.1048, 4.1048], [0.0, 6.1572, 6.1572], [2.0524, 4.1048, 6.1572], [2.0524, 6.1572, 4.1048], [0.0, 4.1048, 8.2096], [0.0, 6.1572, 10.262], [2.0524, 4.1048, 10.262], [2.0524, 6.1572, 8.2096], [0.0, 8.2096, 0.0], [0.0, 10.262, 2.0524], [2.0524, 8.2096, 2.0524], [2.0524, 10.262, 0.0], [0.0, 8.2096, 4.1048], [0.0, 10.262, 6.1572], [2.0524, 8.2096, 6.1572], [2.0524, 10.262, 4.1048], [0.0, 8.2096, 8.2096], [0.0, 10.262, 10.262], [2.0524, 8.2096, 10.262], [2.0524, 10.262, 8.2096], [4.1048, 0.0, 0.0], [4.1048, 2.0524, 2.0524], [6.1572, 0.0, 2.0524], [6.1572, 2.0524, 0.0], [4.1048, 0.0, 4.1048], [4.1048, 2.0524, 6.1572], [6.1572, 0.0, 6.1572], [6.1572, 2.0524, 4.1048], [4.1048, 0.0, 8.2096], [4.1048, 2.0524, 10.262], [6.1572, 0.0, 10.262], [6.1572, 2.0524, 8.2096], [4.1048, 4.1048, 0.0], [4.1048, 6.1572, 2.0524], [6.1572, 4.1048, 2.0524], [6.1572, 6.1572, 0.0], [4.1048, 4.1048, 4.1048], [4.1048, 6.1572, 6.1572], [6.1572, 4.1048, 6.1572], [6.1572, 6.1572, 4.1048], [4.1048, 4.1048, 8.2096], [4.1048, 6.1572, 10.262], [6.1572, 4.1048, 10.262], [6.1572, 6.1572, 8.2096], [4.1048, 8.2096, 0.0], [4.1048, 10.262, 2.0524], [6.1572, 8.2096, 2.0524], [6.1572, 10.262, 0.0], [4.1048, 8.2096, 4.1048], [4.1048, 10.262, 6.1572], [6.1572, 8.2096, 6.1572], [6.1572, 10.262, 4.1048], [4.1048, 8.2096, 8.2096], [4.1048, 10.262, 10.262], [6.1572, 8.2096, 10.262], [6.1572, 10.262, 8.2096], [8.2096, 0.0, 0.0], [8.2096, 2.0524, 2.0524], [10.262, 0.0, 2.0524], [10.262, 2.0524, 0.0], [8.2096, 0.0, 4.1048], [8.2096, 2.0524, 6.1572], [10.262, 0.0, 6.1572], [10.262, 2.0524, 4.1048], [8.2096, 0.0, 8.2096], [8.2096, 2.0524, 10.262], [10.262, 0.0, 10.262], [10.262, 2.0524, 8.2096], [8.2096, 4.1048, 0.0], [8.2096, 6.1572, 2.0524], [10.262, 4.1048, 2.0524], [10.262, 6.1572, 0.0], [8.2096, 4.1048, 4.1048], [8.2096, 6.1572, 6.1572], [10.262, 4.1048, 6.1572], [10.262, 6.1572, 4.1048], [8.2096, 4.1048, 8.2096], [8.2096, 6.1572, 10.262], [10.262, 4.1048, 10.262], [10.262, 6.1572, 8.2096], [8.2096, 8.2096, 0.0], [8.2096, 10.262, 2.0524], [10.262, 8.2096, 2.0524], [10.262, 10.262, 0.0], [8.2096, 8.2096, 4.1048], [8.2096, 10.262, 6.1572], [10.262, 8.2096, 6.1572], [10.262, 10.262, 4.1048], [8.2096, 8.2096, 8.2096], [8.2096, 10.262, 10.262], [10.262, 8.2096, 10.262], [10.262, 10.262, 8.2096]]}}, {"cell": "grain with one W", "site": "in place of one Ag, 12 neighbours at 2.89 Å and the next at 4.11, +2.0 µB", "energy_from_the_grain_eV": 0.0, "dft_version": "0.2.0", "k_mesh": [6, 6, 6], "energy_eV": -824015.2347858276, "stress_GPa": [[0.0505, 0.0, -0.0], [0.0, 0.0505, -0.0], [-0.0, -0.0, 0.0505]], "total_site_moment_bohr_magnetons": 2.38, "start_made_by": "relaxation in the learned potential PET-OMat", "start_angstrom": {"symbols": ["W", "Ag", "Ag", "Ag", "Ag", "Ag", "Ag", "Ag", "Ag", "Ag", "Ag", "Ag", "Ag", "Ag", "Ag", "Ag", "Ag", "Ag", "Ag", "Ag", "Ag", "Ag", "Ag", "Ag", "Ag", "Ag", "Ag", "Ag", "Ag", "Ag", "Ag", "Ag", "Ag", "Ag", "Ag", "Ag", "Ag", "Ag", "Ag", "Ag", "Ag", "Ag", "Ag", "Ag", "Ag", "Ag", "Ag", "Ag", "Ag", "Ag", "Ag", "Ag", "Ag", "Ag", "Ag", "Ag", "Ag", "Ag", "Ag", "Ag", "Ag", "Ag", "Ag", "Ag", "Ag", "Ag", "Ag", "Ag", "Ag", "Ag", "Ag", "Ag", "Ag", "Ag", "Ag", "Ag", "Ag", "Ag", "Ag", "Ag", "Ag", "Ag", "Ag", "Ag", "Ag", "Ag", "Ag", "Ag", "Ag", "Ag", "Ag", "Ag", "Ag", "Ag", "Ag", "Ag", "Ag", "Ag", "Ag", "Ag", "Ag", "Ag", "Ag", "Ag", "Ag", "Ag", "Ag", "Ag"], "cell": [[12.3144, 0.0, 0.0], [0.0, 12.3144, 0.0], [0.0, 0.0, 12.3144]], "positions": [[0.001141, 0.002503, 0.005775], [0.001141, 2.033303, 2.036575], [2.031941, 0.002503, 2.036575], [2.031941, 2.033303, 0.005775], [0.001141, 0.002503, 4.12395], [0.001141, 2.056704, 6.162975], [2.055342, 0.002503, 6.162975], [2.051335, 2.052697, 4.108286], [0.001141, 0.002503, 8.202], [0.001141, 2.033303, 10.289375], [2.031941, 0.002503, 10.289375], [2.051335, 2.052697, 8.217664], [0.001141, 4.120678, 0.005775], [0.001141, 6.159703, 2.059976], [2.051335, 4.105014, 2.055969], [2.055342, 6.159703, 0.005775], [0.001141, 4.101254, 4.104526], [0.001141, 6.159703, 6.162975], [2.051779, 4.106109, 6.162975], [2.051779, 6.159703, 4.109381], [0.001141, 4.101254, 8.221424], [0.001141, 6.159703, 10.265975], [2.051335, 4.105014, 10.269981], [2.051779, 6.159703, 8.216569], [0.001141, 8.198728, 0.005775], [0.001141, 10.286103, 2.036575], [2.051335, 8.214392, 2.055969], [2.031941, 10.286103, 0.005775], [0.001141, 8.218152, 4.104526], [0.001141, 10.262703, 6.162975], [2.051779, 8.213297, 6.162975], [2.051335, 10.266709, 4.108286], [0.001141, 8.218152, 8.221424], [0.001141, 10.286103, 10.289375], [2.051335, 8.214392, 10.269981], [2.051335, 10.266709, 8.217664], [4.119316, 0.002503, 0.005775], [4.103652, 2.052697, 2.055969], [6.158341, 0.002503, 2.059976], [6.158341, 2.056704, 0.005775], [4.099892, 0.002503, 4.104526], [4.104748, 2.05314, 6.162975], [6.158341, 0.002503, 6.162975], [6.158341, 2.05314, 4.109381], [4.099892, 0.002503, 8.221424], [4.103652, 2.052697, 10.269981], [6.158341, 0.002503, 10.265975], [6.158341, 2.05314, 8.216569], [4.099892, 4.101254, 0.005775], [4.104748, 6.159703, 2.056412], [6.158341, 4.106109, 2.056412], [6.158341, 6.159703, 0.005775], [4.104705, 4.106066, 4.109338], [4.104516, 6.159703, 6.162975], [6.158341, 4.105877, 6.162975], [6.158341, 6.159703, 4.109149], [4.104705, 4.106066, 8.216612], [4.104748, 6.159703, 10.269538], [6.158341, 4.106109, 10.269538], [6.158341, 6.159703, 8.216801], [4.099892, 8.218152, 0.005775], [4.103652, 10.266709, 2.055969], [6.158341, 8.213297, 2.056412], [6.158341, 10.262703, 0.005775], [4.104705, 8.21334, 4.109338], [4.104748, 10.266266, 6.162975], [6.158341, 8.213529, 6.162975], [6.158341, 10.266266, 4.109381], [4.104705, 8.21334, 8.216612], [4.103652, 10.266709, 10.269981], [6.158341, 8.213297, 10.269538], [6.158341, 10.266266, 8.216569], [8.197366, 0.002503, 0.005775], [8.213031, 2.052697, 2.055969], [10.284742, 0.002503, 2.036575], [10.284742, 2.033303, 0.005775], [8.216791, 0.002503, 4.104526], [8.211935, 2.05314, 6.162975], [10.261341, 0.002503, 6.162975], [10.265348, 2.052697, 4.108286], [8.216791, 0.002503, 8.221424], [8.213031, 2.052697, 10.269981], [10.284742, 0.002503, 10.289375], [10.265348, 2.052697, 8.217664], [8.216791, 4.101254, 0.005775], [8.211935, 6.159703, 2.056412], [10.265348, 4.105014, 2.055969], [10.261341, 6.159703, 0.005775], [8.211978, 4.106066, 4.109338], [8.212167, 6.159703, 6.162975], [10.264904, 4.106109, 6.162975], [10.264904, 6.159703, 4.109381], [8.211978, 4.106066, 8.216612], [8.211935, 6.159703, 10.269538], [10.265348, 4.105014, 10.269981], [10.264904, 6.159703, 8.216569], [8.216791, 8.218152, 0.005775], [8.213031, 10.266709, 2.055969], [10.265348, 8.214392, 2.055969], [10.284742, 10.286103, 0.005775], [8.211978, 8.21334, 4.109338], [8.211935, 10.266266, 6.162975], [10.264904, 8.213297, 6.162975], [10.265348, 10.266709, 4.108286], [8.211978, 8.21334, 8.216612], [8.213031, 10.266709, 10.269981], [10.265348, 8.214392, 10.269981], [10.265348, 10.266709, 8.217664]]}, "relaxed_by_dft_angstrom": {"symbols": ["W", "Ag", "Ag", "Ag", "Ag", "Ag", "Ag", "Ag", "Ag", "Ag", "Ag", "Ag", "Ag", "Ag", "Ag", "Ag", "Ag", "Ag", "Ag", "Ag", "Ag", "Ag", "Ag", "Ag", "Ag", "Ag", "Ag", "Ag", "Ag", "Ag", "Ag", "Ag", "Ag", "Ag", "Ag", "Ag", "Ag", "Ag", "Ag", "Ag", "Ag", "Ag", "Ag", "Ag", "Ag", "Ag", "Ag", "Ag", "Ag", "Ag", "Ag", "Ag", "Ag", "Ag", "Ag", "Ag", "Ag", "Ag", "Ag", "Ag", "Ag", "Ag", "Ag", "Ag", "Ag", "Ag", "Ag", "Ag", "Ag", "Ag", "Ag", "Ag", "Ag", "Ag", "Ag", "Ag", "Ag", "Ag", "Ag", "Ag", "Ag", "Ag", "Ag", "Ag", "Ag", "Ag", "Ag", "Ag", "Ag", "Ag", "Ag", "Ag", "Ag", "Ag", "Ag", "Ag", "Ag", "Ag", "Ag", "Ag", "Ag", "Ag", "Ag", "Ag", "Ag", "Ag", "Ag", "Ag"], "cell": [[12.3144, 0.0, 0.0], [0.0, 12.3144, 0.0], [0.0, 0.0, 12.3144]], "positions": [[0.001141, 0.002503, 0.005775], [0.001141, 2.047491, 2.050763], [2.04613, 0.002503, 2.050763], [2.04613, 2.047491, 0.005775], [0.001141, 0.002503, 4.120594], [0.001141, 2.05688, 6.162975], [2.055518, 0.002503, 6.162975], [2.053214, 2.054576, 4.110505], [0.001141, 0.002503, 8.205356], [0.001141, 2.047491, 10.275187], [2.04613, 0.002503, 10.275187], [2.053214, 2.054576, 8.215445], [0.001141, 4.117322, 0.005775], [0.001141, 6.159703, 2.060152], [2.053214, 4.107233, 2.057848], [2.055518, 6.159703, 0.005775], [0.001141, 4.104849, 4.108121], [0.001141, 6.159703, 6.162975], [2.05328, 4.10785, 6.162975], [2.05328, 6.159703, 4.111122], [0.001141, 4.104849, 8.217829], [0.001141, 6.159703, 10.265798], [2.053214, 4.107233, 10.268102], [2.05328, 6.159703, 8.214828], [0.001141, 8.202084, 0.005775], [0.001141, 10.271915, 2.050763], [2.053214, 8.212173, 2.057848], [2.04613, 10.271915, 0.005775], [0.001141, 8.214557, 4.108121], [0.001141, 10.262526, 6.162975], [2.05328, 8.211556, 6.162975], [2.053214, 10.26483, 4.110505], [0.001141, 8.214557, 8.217829], [0.001141, 10.271915, 10.275187], [2.053214, 8.212173, 10.268102], [2.053214, 10.26483, 8.215445], [4.11596, 0.002503, 0.005775], [4.105871, 2.054576, 2.057848], [6.158341, 0.002503, 2.060152], [6.158341, 2.05688, 0.005775], [4.103487, 0.002503, 4.108121], [4.106488, 2.054642, 6.162975], [6.158341, 0.002503, 6.162975], [6.158341, 2.054642, 4.111122], [4.103487, 0.002503, 8.217829], [4.105871, 2.054576, 10.268102], [6.158341, 0.002503, 10.265798], [6.158341, 2.054642, 8.214828], [4.103487, 4.104849, 0.005775], [4.106488, 6.159703, 2.057914], [6.158341, 4.10785, 2.057914], [6.158341, 6.159703, 0.005775], [4.106198, 4.10756, 4.110832], [4.105594, 6.159703, 6.162975], [6.158341, 4.106956, 6.162975], [6.158341, 6.159703, 4.110228], [4.106198, 4.10756, 8.215118], [4.106488, 6.159703, 10.268036], [6.158341, 4.10785, 10.268036], [6.158341, 6.159703, 8.215722], [4.103487, 8.214557, 0.005775], [4.105871, 10.26483, 2.057848], [6.158341, 8.211556, 2.057914], [6.158341, 10.262526, 0.005775], [4.106198, 8.211846, 4.110832], [4.106488, 10.264764, 6.162975], [6.158341, 8.21245, 6.162975], [6.158341, 10.264764, 4.111122], [4.106198, 8.211846, 8.215118], [4.105871, 10.26483, 10.268102], [6.158341, 8.211556, 10.268036], [6.158341, 10.264764, 8.214828], [8.200722, 0.002503, 0.005775], [8.210811, 2.054576, 2.057848], [10.270553, 0.002503, 2.050763], [10.270553, 2.047491, 0.005775], [8.213196, 0.002503, 4.108121], [8.210194, 2.054642, 6.162975], [10.261164, 0.002503, 6.162975], [10.263469, 2.054576, 4.110505], [8.213196, 0.002503, 8.217829], [8.210811, 2.054576, 10.268102], [10.270553, 0.002503, 10.275187], [10.263469, 2.054576, 8.215445], [8.213196, 4.104849, 0.005775], [8.210194, 6.159703, 2.057914], [10.263469, 4.107233, 2.057848], [10.261164, 6.159703, 0.005775], [8.210484, 4.10756, 4.110832], [8.211089, 6.159703, 6.162975], [10.263402, 4.10785, 6.162975], [10.263402, 6.159703, 4.111122], [8.210484, 4.10756, 8.215118], [8.210194, 6.159703, 10.268036], [10.263469, 4.107233, 10.268102], [10.263402, 6.159703, 8.214828], [8.213196, 8.214557, 0.005775], [8.210811, 10.26483, 2.057848], [10.263469, 8.212173, 2.057848], [10.270553, 10.271915, 0.005775], [8.210484, 8.211846, 4.110832], [8.210194, 10.264764, 6.162975], [10.263402, 8.211556, 6.162975], [10.263469, 10.26483, 4.110505], [8.210484, 8.211846, 8.215118], [8.210811, 10.26483, 10.268102], [10.263469, 8.212173, 10.268102], [10.263469, 10.26483, 8.215445]]}}, {"cell": "close-packed stack, pure, with no fault", "dft_version": "0.2.0", "k_mesh": [15, 15, 5], "energy_eV": -182494.56517566176, "stress_GPa": [[0.1023, 0.0, 0.0], [0.0, 0.1023, 0.0], [0.0, 0.0, -0.0302]], "total_site_moment_bohr_magnetons": 0.0, "start_made_by": "the ideal lattice", "start_angstrom": {"symbols": ["Ag", "Ag", "Ag", "Ag", "Ag", "Ag", "Ag", "Ag", "Ag", "Ag", "Ag", "Ag", "Ag", "Ag", "Ag", "Ag", "Ag", "Ag", "Ag", "Ag", "Ag", "Ag", "Ag", "Ag"], "cell": [[5.805347, -0.0, 0.0], [2.902673, 5.027578, 0.0], [0.0, 0.0, 14.220137]], "positions": [[0.0, 0.0, 0.0], [1.451337, 2.513789, 0.0], [2.902673, -0.0, 0.0], [4.35401, 2.513789, 0.0], [1.451337, 0.83793, 2.370023], [2.902673, 3.351718, 2.370023], [4.35401, 0.83793, 2.370023], [5.805347, 3.351718, 2.370023], [2.902673, 1.675859, 4.740046], [4.35401, 4.189648, 4.740046], [5.805347, 1.675859, 4.740046], [7.256683, 4.189648, 4.740046], [4.35401, 2.513789, 7.110069], [2.902673, 0.0, 7.110069], [1.451337, 2.513789, 7.110069], [-0.0, 0.0, 7.110069], [5.805347, 3.351718, 9.480091], [4.35401, 0.83793, 9.480091], [2.902673, 3.351718, 9.480091], [1.451337, 0.83793, 9.480091], [7.256683, 4.189648, 11.850114], [5.805347, 1.675859, 11.850114], [4.35401, 4.189648, 11.850114], [2.902673, 1.675859, 11.850114]]}, "relaxed_by_dft_angstrom": {"symbols": ["Ag", "Ag", "Ag", "Ag", "Ag", "Ag", "Ag", "Ag", "Ag", "Ag", "Ag", "Ag", "Ag", "Ag", "Ag", "Ag", "Ag", "Ag", "Ag", "Ag", "Ag", "Ag", "Ag", "Ag"], "cell": [[5.805347, 0.0, 0.0], [2.902673, 5.027578, 0.0], [0.0, 0.0, 14.220137]], "positions": [[-0.0, -0.0, 0.0], [1.451336, 2.513789, 0.0], [2.902674, -0.0, 0.0], [4.35401, 2.513789, 0.0], [1.451337, 0.837929, 2.370023], [2.902673, 3.351718, 2.370023], [4.35401, 0.837929, 2.370023], [5.805347, 3.351718, 2.370023], [2.902673, 1.675859, 4.740046], [4.35401, 4.189648, 4.740046], [5.805347, 1.675859, 4.740046], [7.256683, 4.189648, 4.740046], [4.35401, 2.513789, 7.110069], [2.902674, -0.0, 7.110069], [1.451336, 2.513789, 7.110069], [-0.0, -0.0, 7.110069], [5.805347, 3.351718, 9.480091], [4.35401, 0.837929, 9.480091], [2.902673, 3.351718, 9.480091], [1.451337, 0.837929, 9.480091], [7.256683, 4.189648, 11.850114], [5.805347, 1.675859, 11.850114], [4.35401, 4.189648, 11.850114], [2.902673, 1.675859, 11.850114]]}}, {"cell": "close-packed stack, pure, with a fault", "dft_version": "0.2.0", "k_mesh": [15, 15, 5], "energy_eV": -182494.53199913597, "stress_GPa": [[0.1084, -0.0008, 0.0215], [-0.0008, 0.1075, -0.0124], [0.0215, -0.0124, -0.2204]], "total_site_moment_bohr_magnetons": 0.0, "start_made_by": "the ideal lattice", "start_angstrom": {"symbols": ["Ag", "Ag", "Ag", "Ag", "Ag", "Ag", "Ag", "Ag", "Ag", "Ag", "Ag", "Ag", "Ag", "Ag", "Ag", "Ag", "Ag", "Ag", "Ag", "Ag", "Ag", "Ag", "Ag", "Ag"], "cell": [[5.805347, -0.0, 0.0], [2.902673, 5.027578, 0.0], [-1.451337, 0.83793, 14.220137]], "positions": [[0.0, 0.0, 0.0], [1.451337, 2.513789, 0.0], [2.902673, -0.0, 0.0], [4.35401, 2.513789, 0.0], [1.451337, 0.83793, 2.370023], [2.902673, 3.351718, 2.370023], [4.35401, 0.83793, 2.370023], [5.805347, 3.351718, 2.370023], [2.902673, 1.675859, 4.740046], [4.35401, 4.189648, 4.740046], [5.805347, 1.675859, 4.740046], [7.256683, 4.189648, 4.740046], [4.35401, 2.513789, 7.110069], [5.805347, 5.027578, 7.110069], [1.451337, 2.513789, 7.110069], [2.902673, 5.027578, 7.110069], [5.805347, 3.351718, 9.480091], [4.35401, 0.83793, 9.480091], [2.902673, 3.351718, 9.480091], [1.451337, 0.83793, 9.480091], [1.451337, 4.189648, 11.850114], [0.0, 1.675859, 11.850114], [4.35401, 4.189648, 11.850114], [2.902673, 1.675859, 11.850114]]}, "relaxed_by_dft_angstrom": {"symbols": ["Ag", "Ag", "Ag", "Ag", "Ag", "Ag", "Ag", "Ag", "Ag", "Ag", "Ag", "Ag", "Ag", "Ag", "Ag", "Ag", "Ag", "Ag", "Ag", "Ag", "Ag", "Ag", "Ag", "Ag"], "cell": [[5.805347, 0.0, 0.0], [2.902673, 5.027578, 0.0], [-1.451337, 0.83793, 14.220137]], "positions": [[-0.00011, 6.3e-05, 0.003446], [1.451227, 2.513852, 0.003446], [2.902564, 6.3e-05, 0.003446], [4.3539, 2.513852, 0.003446], [1.451288, 0.837958, 2.375123], [2.902624, 3.351747, 2.375123], [4.353961, 0.837958, 2.375123], [5.805298, 3.351747, 2.375123], [2.902654, 1.67587, 4.741737], [4.353991, 4.189659, 4.741737], [5.805328, 1.67587, 4.741737], [7.256664, 4.189659, 4.741737], [4.354029, 2.513778, 7.108378], [5.805366, 5.027567, 7.108378], [1.451356, 2.513778, 7.108378], [2.902692, 5.027567, 7.108378], [5.805396, 3.35169, 9.474992], [4.354059, 0.837901, 9.474992], [2.902722, 3.35169, 9.474992], [1.451386, 0.837901, 9.474992], [1.451446, 4.189585, 11.846668], [0.00011, 1.675796, 11.846668], [4.35412, 4.189585, 11.846668], [2.902783, 1.675796, 11.846668]]}}, {"cell": "close-packed stack, one W, with no fault", "dft_version": "0.2.0", "k_mesh": [11, 11, 4], "energy_eV": -185284.2317206987, "stress_GPa": [[-0.3328, 0.0, -0.0], [0.0, -0.3328, -0.0], [-0.0, -0.0, 0.029]], "total_site_moment_bohr_magnetons": 2.72, "start_made_by": "the ideal lattice", "start_angstrom": {"symbols": ["W", "Ag", "Ag", "Ag", "Ag", "Ag", "Ag", "Ag", "Ag", "Ag", "Ag", "Ag", "Ag", "Ag", "Ag", "Ag", "Ag", "Ag", "Ag", "Ag", "Ag", "Ag", "Ag", "Ag"], "cell": [[5.803932, -0.0, -0.0], [2.901966, 5.026353, -0.0], [0.0, -0.0, 14.216673]], "positions": [[0.0, 0.0, 0.0], [1.450983, 2.513176, -0.0], [2.901966, -0.0, -0.0], [4.352949, 2.513176, -0.0], [1.450983, 0.837725, 2.369446], [2.901966, 3.350902, 2.369446], [4.352949, 0.837725, 2.369446], [5.803932, 3.350902, 2.369446], [2.901966, 1.675451, 4.738891], [4.352949, 4.188627, 4.738891], [5.803932, 1.675451, 4.738891], [7.254916, 4.188627, 4.738891], [4.352949, 2.513176, 7.108337], [2.901966, -0.0, 7.108337], [1.450983, 2.513176, 7.108337], [0.0, -0.0, 7.108337], [5.803932, 3.350902, 9.477782], [4.352949, 0.837725, 9.477782], [2.901966, 3.350902, 9.477782], [1.450983, 0.837725, 9.477782], [7.254916, 4.188627, 11.847228], [5.803932, 1.675451, 11.847228], [4.352949, 4.188627, 11.847228], [2.901966, 1.675451, 11.847228]]}, "relaxed_by_dft_angstrom": {"symbols": ["W", "Ag", "Ag", "Ag", "Ag", "Ag", "Ag", "Ag", "Ag", "Ag", "Ag", "Ag", "Ag", "Ag", "Ag", "Ag", "Ag", "Ag", "Ag", "Ag", "Ag", "Ag", "Ag", "Ag"], "cell": [[5.803932, 0.0, 0.0], [2.901966, 5.026353, 0.0], [0.0, 0.0, 14.216673]], "positions": [[0.0, -0.0, 0.0], [1.450983, 2.513176, 0.0], [2.901966, -0.0, 0.0], [4.352949, 2.513176, 0.0], [1.446072, 0.83489, 2.360562], [2.901966, 3.356572, 2.360562], [4.35786, 0.83489, 2.360562], [5.803932, 3.350902, 2.376106], [2.901966, 1.675451, 4.732871], [4.353794, 4.188139, 4.738663], [5.803932, 1.676427, 4.738663], [7.25407, 4.188139, 4.738663], [4.352949, 2.513176, 7.108337], [2.901966, -0.0, 7.108337], [1.450983, 2.513176, 7.108337], [0.0, -0.0, 7.108337], [5.803932, 3.350902, 9.483803], [4.352104, 0.838213, 9.478011], [2.901966, 3.349926, 9.478011], [1.451828, 0.838213, 9.478011], [7.259826, 4.191463, 11.856112], [5.803932, 1.66978, 11.856112], [4.348038, 4.191463, 11.856112], [2.901966, 1.675451, 11.840568]]}}, {"cell": "close-packed stack, one W in layer 1 from a fault", "dft_version": "0.2.0", "k_mesh": [11, 11, 4], "energy_eV": -185284.16051432362, "stress_GPa": [[-0.3538, 0.0096, -0.0548], [0.0096, -0.3428, 0.0316], [-0.0548, 0.0316, -0.2038]], "total_site_moment_bohr_magnetons": 2.73, "start_made_by": "the ideal lattice", "start_angstrom": {"symbols": ["W", "Ag", "Ag", "Ag", "Ag", "Ag", "Ag", "Ag", "Ag", "Ag", "Ag", "Ag", "Ag", "Ag", "Ag", "Ag", "Ag", "Ag", "Ag", "Ag", "Ag", "Ag", "Ag", "Ag"], "cell": [[5.803932, -0.0, -0.0], [2.901966, 5.026353, -0.0], [-1.450983, 0.837725, 14.216673]], "positions": [[0.0, 0.0, 0.0], [1.450983, 2.513176, -0.0], [2.901966, -0.0, -0.0], [4.352949, 2.513176, -0.0], [1.450983, 0.837725, 2.369446], [2.901966, 3.350902, 2.369446], [4.352949, 0.837725, 2.369446], [5.803932, 3.350902, 2.369446], [2.901966, 1.675451, 4.738891], [4.352949, 4.188627, 4.738891], [5.803932, 1.675451, 4.738891], [7.254916, 4.188627, 4.738891], [4.352949, 2.513176, 7.108337], [5.803932, 5.026353, 7.108337], [1.450983, 2.513176, 7.108337], [2.901966, 5.026353, 7.108337], [5.803932, 3.350902, 9.477782], [4.352949, 0.837725, 9.477782], [2.901966, 3.350902, 9.477782], [1.450983, 0.837725, 9.477782], [1.450983, 4.188627, 11.847228], [-0.0, 1.675451, 11.847228], [4.352949, 4.188627, 11.847228], [2.901966, 1.675451, 11.847228]]}, "relaxed_by_dft_angstrom": {"symbols": ["W", "Ag", "Ag", "Ag", "Ag", "Ag", "Ag", "Ag", "Ag", "Ag", "Ag", "Ag", "Ag", "Ag", "Ag", "Ag", "Ag", "Ag", "Ag", "Ag", "Ag", "Ag", "Ag", "Ag"], "cell": [[5.803932, 0.0, 0.0], [2.901966, 5.026353, 0.0], [-1.450983, 0.837725, 14.216673]], "positions": [[-0.000941, 0.000543, 0.004966], [1.452917, 2.51206, 0.000854], [2.901225, 0.001893, 0.004058], [4.350939, 2.512872, 0.004058], [1.447704, 0.834159, 2.369464], [2.903415, 3.355525, 2.369464], [4.360364, 0.833444, 2.370211], [5.804013, 3.350855, 2.373369], [2.90278, 1.674981, 4.737259], [4.355728, 4.187023, 4.745646], [5.80515, 1.6775, 4.738361], [7.25375, 4.186548, 4.738361], [4.353735, 2.511094, 7.108092], [5.806129, 5.026713, 7.108092], [1.450496, 2.513458, 7.102319], [2.899946, 5.027519, 7.107087], [5.805967, 3.349727, 9.472674], [4.351868, 0.838349, 9.477246], [2.899315, 3.349648, 9.47129], [1.450743, 0.840647, 9.47129], [1.449763, 4.196747, 11.849246], [-0.007642, 1.672447, 11.849246], [4.353221, 4.18847, 11.843972], [2.904463, 1.674009, 11.850107]]}}, {"cell": "close-packed stack, one W in layer 2 from a fault", "dft_version": "0.2.0", "k_mesh": [11, 11, 4], "energy_eV": -185284.17882446555, "stress_GPa": [[-0.3273, -0.0096, -0.0741], [-0.0096, -0.3385, 0.0428], [-0.0741, 0.0428, -0.1652]], "total_site_moment_bohr_magnetons": 2.73, "start_made_by": "the ideal lattice", "start_angstrom": {"symbols": ["Ag", "Ag", "Ag", "Ag", "W", "Ag", "Ag", "Ag", "Ag", "Ag", "Ag", "Ag", "Ag", "Ag", "Ag", "Ag", "Ag", "Ag", "Ag", "Ag", "Ag", "Ag", "Ag", "Ag"], "cell": [[5.803932, -0.0, -0.0], [2.901966, 5.026353, -0.0], [-1.450983, 0.837725, 14.216673]], "positions": [[0.0, 0.0, 0.0], [1.450983, 2.513176, -0.0], [2.901966, -0.0, -0.0], [4.352949, 2.513176, -0.0], [1.450983, 0.837725, 2.369446], [2.901966, 3.350902, 2.369446], [4.352949, 0.837725, 2.369446], [5.803932, 3.350902, 2.369446], [2.901966, 1.675451, 4.738891], [4.352949, 4.188627, 4.738891], [5.803932, 1.675451, 4.738891], [7.254916, 4.188627, 4.738891], [4.352949, 2.513176, 7.108337], [5.803932, 5.026353, 7.108337], [1.450983, 2.513176, 7.108337], [2.901966, 5.026353, 7.108337], [5.803932, 3.350902, 9.477782], [4.352949, 0.837725, 9.477782], [2.901966, 3.350902, 9.477782], [1.450983, 0.837725, 9.477782], [1.450983, 4.188627, 11.847228], [-0.0, 1.675451, 11.847228], [4.352949, 4.188627, 11.847228], [2.901966, 1.675451, 11.847228]]}, "relaxed_by_dft_angstrom": {"symbols": ["Ag", "Ag", "Ag", "Ag", "W", "Ag", "Ag", "Ag", "Ag", "Ag", "Ag", "Ag", "Ag", "Ag", "Ag", "Ag", "Ag", "Ag", "Ag", "Ag", "Ag", "Ag", "Ag", "Ag"], "cell": [[5.803932, 0.0, 0.0], [2.901966, 5.026353, 0.0], [-1.450983, 0.837725, 14.216673]], "positions": [[0.003833, 0.003486, 0.012459], [1.44988, 2.508114, 0.012459], [2.895068, 0.003983, 0.011087], [4.353852, 2.512655, -0.004468], [1.450438, 0.83804, 2.375791], [2.901652, 3.351083, 2.373832], [4.352474, 0.838034, 2.373954], [5.803427, 3.351159, 2.373954], [2.897868, 1.672058, 4.732321], [4.353838, 4.193873, 4.732321], [5.809274, 1.672367, 4.733523], [7.252943, 4.189766, 4.747966], [4.35186, 2.513805, 7.100936], [5.804855, 5.02582, 7.113708], [1.453005, 2.514271, 7.103737], [2.902029, 5.024054, 7.103737], [5.805079, 3.346864, 9.470171], [4.35702, 0.838751, 9.470171], [2.901393, 3.351232, 9.477758], [1.448082, 0.8394, 9.471625], [1.447794, 4.190468, 11.844359], [-0.000211, 1.675572, 11.849017], [4.356849, 4.189977, 11.84316], [2.902747, 1.671398, 11.84316]]}}, {"cell": "close-packed stack, one W in layer 3 from a fault", "dft_version": "0.2.0", "k_mesh": [11, 11, 4], "energy_eV": -185284.18836935016, "stress_GPa": [[-0.3247, -0.0108, -0.0785], [-0.0108, -0.3372, 0.0453], [-0.0785, 0.0453, -0.1358]], "total_site_moment_bohr_magnetons": 2.71, "start_made_by": "the ideal lattice", "start_angstrom": {"symbols": ["Ag", "Ag", "Ag", "Ag", "Ag", "Ag", "Ag", "Ag", "W", "Ag", "Ag", "Ag", "Ag", "Ag", "Ag", "Ag", "Ag", "Ag", "Ag", "Ag", "Ag", "Ag", "Ag", "Ag"], "cell": [[5.803932, -0.0, -0.0], [2.901966, 5.026353, -0.0], [-1.450983, 0.837725, 14.216673]], "positions": [[0.0, 0.0, 0.0], [1.450983, 2.513176, -0.0], [2.901966, -0.0, -0.0], [4.352949, 2.513176, -0.0], [1.450983, 0.837725, 2.369446], [2.901966, 3.350902, 2.369446], [4.352949, 0.837725, 2.369446], [5.803932, 3.350902, 2.369446], [2.901966, 1.675451, 4.738891], [4.352949, 4.188627, 4.738891], [5.803932, 1.675451, 4.738891], [7.254916, 4.188627, 4.738891], [4.352949, 2.513176, 7.108337], [5.803932, 5.026353, 7.108337], [1.450983, 2.513176, 7.108337], [2.901966, 5.026353, 7.108337], [5.803932, 3.350902, 9.477782], [4.352949, 0.837725, 9.477782], [2.901966, 3.350902, 9.477782], [1.450983, 0.837725, 9.477782], [1.450983, 4.188627, 11.847228], [-0.0, 1.675451, 11.847228], [4.352949, 4.188627, 11.847228], [2.901966, 1.675451, 11.847228]]}, "relaxed_by_dft_angstrom": {"symbols": ["Ag", "Ag", "Ag", "Ag", "Ag", "Ag", "Ag", "Ag", "W", "Ag", "Ag", "Ag", "Ag", "Ag", "Ag", "Ag", "Ag", "Ag", "Ag", "Ag", "Ag", "Ag", "Ag", "Ag"], "cell": [[5.803932, 0.0, 0.0], [2.901966, 5.026353, 0.0], [-1.450983, 0.837725, 14.216673]], "positions": [[0.000213, -0.000123, 0.00938], [1.449803, 2.513858, -0.001465], [2.900535, -0.000595, 0.00585], [4.352749, 2.514714, 0.00585], [1.454809, 0.841359, 2.383359], [2.900732, 3.345771, 2.383359], [4.346853, 0.841245, 2.381923], [5.80524, 3.350147, 2.367156], [2.901889, 1.675495, 4.740308], [4.352748, 4.188743, 4.740698], [5.803771, 1.675377, 4.740433], [7.254899, 4.188804, 4.740433], [4.348801, 2.509353, 7.097843], [5.805169, 5.031856, 7.097843], [1.456851, 2.509788, 7.098306], [2.900036, 5.027467, 7.114565], [5.803646, 3.351067, 9.465959], [4.354094, 0.837064, 9.48085], [2.903544, 3.351385, 9.469343], [1.451353, 0.836117, 9.469343], [1.452005, 4.185526, 11.843801], [0.003197, 1.676116, 11.843801], [4.35241, 4.188938, 11.841843], [2.899702, 1.676758, 11.845953]]}}], "run_times": ["r²SCAN equation of state in the DFT code (1 atoms): 14 s on 16 vCPUs (Intel Xeon).", "vibrations with the learned potential PET-OMat (108 atoms): 63 s on 16 vCPUs (Intel Xeon).", "search for sites, and vibrations, with the learned potential PET-OMat (108 atoms): 118 s on 16 vCPUs (AMD EPYC).", "r²SCAN relaxation, 3 runs (24 to 108 atoms): 33 to 119 s each on 16 vCPUs (AMD EPYC).", "r²SCAN relaxation, 5 runs (24 to 108 atoms): 87 to 401 s each on 60 vCPUs (AMD EPYC).", "search for states of lower symmetry with the learned potential PET-OMat (24 atoms): 24 s on 16 vCPUs (AMD EPYC)."]}